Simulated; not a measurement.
{"formula": "Ba5ZrN4F2", "space_group": "Amm2", "property": "Bader charges", "method": {"name": "r²SCAN, with Bader's analysis of the density", "program": "our DFT code", "known_error": "In our tests on over 100 crystals, our DFT code's and VASP's mean charges of an element differed by 0.01 e in the median, and by about 0.3 e at most, in perchlorates, where our DFT code's match a calculation with all the electrons."}, "notes": ["A Bader charge is not an oxidation state: in a salt it's usually smaller, and in an alloy it also counts how the atoms share the space.", "Our own script averages the atoms' charges, and gives any maximum of the density on a bond between two like atoms of a non-metal or metalloid to those atoms.", "The remaining notes are on the crystal's structure and ground state.", "The gap in r²SCAN is typically 20 to 30% too narrow, by our tests."], "values": {"mean_charges_e": {"Ba": 1.38, "Zr": 2.16, "N": -1.83, "F": -0.88}, "mean_basin_volumes_Å3": {"Ba": 27.2, "Zr": 13.8, "N": 20.9, "F": 16.2}}, "structure": {"cell": {"a": 7.802, "b": 10.595, "c": 6.431}, "sites": [["Ba", "2a", 0, 0, 0], ["Ba", "8f", 0.2785, 0.1802, 0.4903], ["Zr", "2b", 0.5, 0, 0.0132], ["N", "4c", 0.2805, 0, 0.2041], ["N", "4e", 0.5, 0.1608, 0.8215], ["F", "4d", 0, 0.2116, 0.7641]], "relaxed_in": "r²SCAN", "starting_structure": "a calculated one from the Alexandria database"}, "ground_state": {"method": "r²SCAN", "program": "our DFT code", "energy_above_hull_meV_per_atom": 35, "magnetic_order": "none"}, "run_times": {"this_property": ["Our DFT code, r²SCAN single point with Bader charges (12 atoms, 144 k-points): 28 s on 4 vCPUs (AMD EPYC)."]}}